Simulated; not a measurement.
{"formula": "CaAgZnSn2", "space_group": "I-4m2", "property": "optical response and colour of a metal", "method": {"name": "r²SCAN", "program": "dft", "known_error": "In our tests on 21 metals, its reflectance near 633 nm missed the measured one by 4 percentage points in the median, but by 19 to 28 in copper, TiN and AuAl₂, and in an earlier test by 38 in VN."}, "notes": ["The spectrum is that of independent particles, without local fields or spin–orbit coupling. The free electrons' damping isn't calculated, but taken as 0.1 eV. The transitions between bands are smeared by 0.1 eV, and their lifetimes, which would smooth peaks and dips, are left out.", "A reflectance is a flat surface's at normal incidence, and the colour is that of its mirror reflection in daylight. They and ε are means over polarisations. The film is free-standing and has that mean ε, and the sunlight is AM1.5G. The sphere is far smaller than the wavelength, and a value for a range is a mean over photon energy. The dip is the lowest clear local minimum from 390 to 750 nm, and its place is only rough.", "r²SCAN puts the filled d bands of Ag too high, so any transitions from them begin too low, in a true metal by some tenths of an eV.", "The lowest plasmon is taken as the first energy at which ε₁ rises through zero with an ε₂ under 2, or under 5 if that zero is sharp. The strongest peak of energy loss can lie far higher. Over 8 eV ε₁ often grazes zero, so the plasmon can be many eV wide, and another zero could have counted. Its energy hasn't been tested against measurement.", "The remaining notes are on the crystal's structure and ground state.", "r²SCAN puts grey tin, the reference for Sn, about 0.1 eV per atom too far below white tin, the metal (against the real difference in Mehl et al., arXiv:2010.07168). So a metal's formation energy can be about 0.1 eV too high for each Sn atom, as our fit to measured intermetallics also finds, with a wide scatter. That changes its energy above the hull only where elemental Sn is a competing phase."], "values": {"unscreened_plasma_energy_of_free_electrons_eV": 4.56, "least_unscreened_plasma_energy_over_polarisations_eV": 3.85, "polarisation_of_plasmon_and_onset": "across c", "lowest_plasmon_eV": 12.29, "interband_onset_eV": null, "reflectance_percent": {"450 nm": 57, "550 nm": 49, "633 nm": 48, "650 nm": 47}, "permittivity_at_633_nm": {"ε1": 3.2, "ε2": 17}, "dip_in_reflectance": {"wavelength_nm": 700, "reflectance_percent": 46}, "interband_ε2": {"0.5 eV": 8.8, "0.75 eV": 10, "1 eV": 15, "1.25 eV": 27, "1.5 eV": 25, "2 eV": 16, "3 eV": 17, "5 eV": 5.3}, "colour_CIELAB": {"L*": 76, "a*": -1, "b*": -6, "C*": 7}, "sunlight_absorbed_by_an_opaque_piece_percent": 46, "daylight_through_a_10_nm_film_percent": 25, "width_of_hyperbolic_range_eV": 0.28, "absorption_of_a_small_sphere_in_water_um2_per_um3": {"400 to 700 nm": 11, "700 to 1350 nm": 7.6}, "mean_interband_ε2_from_800_to_2500_nm": 17}, "structure": {"cell": {"a": 4.494, "c": 11.896}, "sites": [["Ca", "2a", 0, 0, 0], ["Ag", "2c", 0, 0.5, 0.25], ["Zn", "2d", 0, 0.5, 0.75], ["Sn", "4e", 0, 0, 0.3827]], "relaxed_in": "r²SCAN", "starting_structure": "a calculated one from the Alexandria database"}, "ground_state": {"method": "r²SCAN", "program": "dft", "energy_above_hull_meV_per_atom": 48, "magnetic_order": "none"}, "notes_on_the_results": {"notes": ["The free electrons' plasma energy is 4.56 eV (4.9 across c and 3.8 along c). The plasmon is given for light polarised across c, where the crystal conducts best. That polarisation's ε₁ first rises through zero at 1.18 eV, but with an ε₂ of 9.9 that is too damped to count as a plasmon. The lowest zero that is sharp, or has little loss, is the plasmon at 12.29 eV.", "Up to 8 eV, the mean ε₂ of the transitions between bands has local peaks of 27 at 1.4 eV and 25 at 2.5 eV. For light polarised across c, the ε₂ of the transitions between bands is already over 1 at 0.3 eV, the lowest energy that is looked at, so no onset is given. A clear window, in which it stays under 1 just above the plasmon, is looked for only where the plasmon lies under 5 eV.", "At 633 nm, by axis, ε is 10 + 11i across c and −11 + 29i along c. Depending on the polarisation, it reflects 38% across c and 67% along c, a contrast of 29 points.", "Between 0.5 and 5 eV, a small sphere of it in water absorbs with its most prominent peak at 1.11 eV, where its cross-section for each volume is 9.1 μm² per μm³ and ε is −2.8 + 9.1i for the polarisation that absorbs most. By 5 eV that cross-section has risen further, to 97. The sphere's plasmon needs ε₁ near −3.5 and a small ε₂.", "From 0.68 eV to 0.96 eV the crystal is hyperbolic: ε₁ is negative for one polarisation and positive for another, and in both larger in size than ε₂. The loss matters least at 0.78 eV, where ε is −23 + 14i across c and 26 + 16i along c. Its lower end is set by the positive ε₁, and just beyond it ε is 14 + 15i along c. Its upper end is set by the negative ε₁, and just beyond it ε is −10 + 10i across c."]}, "run_times": {"this_property": ["r²SCAN single point with independent-particle optics (5 atoms, 512 k-points, 75 bands, k·p interpolation between the k-points): 34 s on 4 vCPUs (AMD EPYC)."]}}